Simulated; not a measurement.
{"formula": "LaAl3", "space_group": "P6_3/mmc", "property": "relaxed structure and ground state", "method": {"name": "PBE", "program": "dft", "in_general": "The crystal is relaxed with density functional theory in a plane-wave PAW code, using PBE, a GGA functional, with spin. DFT starts from a learned potential's guess (PET-MAD or PET-OMat) where that lies near the starting structure, and from the starting structure too where the guess goes far. A few collinear magnetic orders are tried wherever a moment survives, and the relaxation keeps the starting symmetry unless such an order lowers it. All this is at 0 K, for perfectly ordered crystals, without zero-point energy, spin–orbit coupling, a Hubbard U or long-range dispersion forces."}, "structure": {"cell": {"a": 6.689, "c": 4.623}, "sites": [["La", "2c", "1/3", "2/3", 0.25], ["Al", "6h", 0.8621, 0.7242, 0.25]], "relaxed_in": "PBE", "starting_structure": "a calculated one from the Materials Project", "before_relaxation": {"space_group": "P6_3/mmc", "cell": {"a": 6.695, "c": 4.622}, "sites": [["La", "2c", "1/3", "2/3", 0.25], ["Al", "6h", 0.8645, 0.729, 0.25]]}}, "values": {"volume_Å3_per_atom": 22.39, "density_g_per_cm3": 4.08, "formation_energy_eV_per_atom": -0.447, "band_gap_eV": 0.0, "magnetic_order": "none"}, "notes_on_the_results": {"notes": ["Relaxed LaAl₃: space group P6_3/mmc, 8 atoms in the primitive cell, 22.39 Å³ per atom, 4.08 g/cm³", "Neighbours: La has 12 Al (6 at 3.24 and 6 at 3.36 Å) [distorted anticuboctahedron]. Al has 6 Al (2 at 2.77 and 4 at 2.81 Å) and 4 La (2 at 3.24 and 2 at 3.36 Å).", "Formation energy: −0.447 eV per atom, from double hcp La (space group P6_3/mmc) and fcc Al (space group Fm-3m).", "Magnetism: no moments survive from a start with parallel spins.", "Band gap (PBE): none, so it is a metal. The density of states at the Fermi level, averaged over about 0.1 eV, is 0.37 per eV per atom."]}, "run_times": {"this_calculation": ["PBE single point, 4 runs (8 atoms): from 5 s (80 k-points, spin-polarised) to 13 s (216 k-points, spin-polarised, light settings) on 4 vCPUs, summing to 33 s.", "PBE relaxation (8 atoms, 288 k-points, 6 steps): 15 s on 4 vCPUs (AMD EPYC).", "PBE single point with band energies (8 atoms, 324 k-points, bands at 120 k-points): 11 s on 4 vCPUs (AMD EPYC).", "Together these used 3.9 vCPU-minutes."]}}